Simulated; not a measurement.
{"title": "First ligand exchange, on hydroxylated monoclinic HfO₂(-111), with 2.3 terminal OH and 2.3 bridging OH per nm²: TiI₄ binds at O–H and loses I as HI", "sort": "first ligand exchange", "process": "Steps of this sort occur in a precursor's half-cycle of atomic layer deposition. These molecules and this surface are one of many combinations that were calculated for comparison, and need not be a working process.", "equation": "O–H* + TiI₄ → O–TiI₃* + HI", "notation": "A star marks what is bound to the surface.", "surface": "hydroxylated monoclinic HfO₂(-111), with 2.3 terminal OH and 2.3 bridging OH per nm²", "molecules": ["TiI₄, titanium tetraiodide", "HI, hydrogen iodide"], "series": [{"series": "on several surfaces: TiI₄ binds at X–H and loses I as HI", "what_changes": "the surface", "here": "hydroxylated monoclinic HfO₂(-111), with 2.3 terminal OH and 2.3 bridging OH per nm²"}, {"series": "on hydroxylated monoclinic HfO₂(-111), with 2.3 terminal OH and 2.3 bridging OH per nm²: MI₄ binds at O–H and loses I as HI", "what_changes": "the central atom M", "here": "Ti"}, {"series": "on hydroxylated monoclinic HfO₂(-111), with 2.3 terminal OH and 2.3 bridging OH per nm²: TiL₄ binds at O–H and loses L as HL", "what_changes": "the ligand L", "here": "I"}], "method": {"slab": "The slab was cut from the bulk crystal, with 3 trilayers, of which the lowest is held. Water was split on it, at places that were sought with the learned potential PET-MAD and ranked in r²SCAN+rVV10. Its back has the same ending, which is held too. The cell has r²SCAN+rVV10's own lattice constants. A terminal OH can lean over to bridge two Hf at almost no change of energy, so an adsorbate can move it. On the like face of ZrO₂ every OH is bridging. For this record DFT relaxed all but the 45 held atoms of the slab's 126 (Hf₃₆H₁₂O₇₈), in a periodic cell of 11.87 by 12.09 Å at 114° (1.31 nm²) that is 27.5 Å high. Any DFT that went into making the slab beforehand, as for its lattice constants, was done in our DFT code, another plane-wave PAW code.", "dft": "Plane-wave PAW DFT in VASP 6.6.1, with a cutoff of 500 eV, the Γ point alone, Gaussian smearing of 0.01 eV and a dipole correction. Each gas is one molecule in a box, at the same cutoff. The PAW datasets are VASP's H_GW, Hf_sv_GW, I, O_GW_new and Ti_sv_GW, whose projectors are applied in real space on slabs. Structures were converged on r²SCAN+rVV10's own forces, to 0.03 eV/Å unless a doubt says otherwise, by our optimiser, in which a learned potential only chooses the next point. Each energy is then a single point from a fresh start, with its total moment held at a whole number. Where a closed shell on a slab had orbitals that polarise easily, or a narrow gap, a start with opposed moments was tried too, and a triplet if that won, if the gap was narrow or, in r²SCAN+rVV10, if one atom had filled and empty levels close together. A molecule with a small gap was tried at other total moments. Other methods began from r²SCAN+rVV10's moments, and on a slab kept an open shell's total. The lowest state is given, and that search can miss a lower one. The values in HSE06-D3(BJ), rev-vdW-DF2 and RPBE are such single points on r²SCAN+rVV10's structures, and not those methods' own minima or saddles. RPBE has no dispersion term, so can put a state that dispersion binds, as it does a large adsorbed molecule, far too high. Short launches in RPBE start each run, seed its spins, and print the charges of r²SCAN+rVV10's orbitals, which they then hold still. Their energies and forces, of which VASP can warn, aren't used.", "search": "Paths were searched with the potential PET-MAD (PET-MAD-S 1.6, learned from r²SCAN without spin), with D3(BJ) added. From 26 choices of reacting atoms it relaxed 191 poses with the bonds half made, tried to climb from 31 of them to saddles, and drove the bonds from 20 other starts, and found 8 paths, repeats included. The choices were of these sorts: at an OH bonded to one Hf, with that group's own hydrogen; at an OH bonded to two Hf, with that group's own hydrogen; at an OH bonded to two Hf, with the proton of a neighbour, an OH bonded to one Hf; at an OH bonded to one Hf, with the proton of a neighbour, an OH bonded to two Hf; at an O atom bonded to three Hf, with the proton of a neighbour, an OH bonded to two Hf; at an O atom bonded to three Hf, with the proton of a neighbour, an OH bonded to one Hf; at an OH bonded to one Hf, with that group's own hydrogen, from a start that also touches an O atom bonded to three Hf; at an OH bonded to two Hf, with that group's own hydrogen, from a start that also touches an OH bonded to one Hf; and 2 more. A second learned potential made 152 further searches for saddles and relaxed 200 poses of the adsorbed gas. 7 of the lowest paths were then tried in DFT. The record gives one that runs downhill from the gas if there is one, and otherwise the lowest, preferring those without side reactions. Each saddle has a negative curvature in DFT, and was followed down on both sides. A lower path, or another reaction altogether, may exist. Any barrier between the gas and the path's start wasn't searched for in DFT.", "zero_point_terms": "They are harmonic, from the vibrations of 12 atoms at and around the reacting bonds, with all the others held. Each is for r²SCAN+rVV10's own states, and needn't suit a method whose value is between others. DFT's are from central differences of 0.03 Å, which soften the turning of an X–H, so that a free H₂'s or HF's reads up to about 200i cm⁻¹. "}, "known_errors": ["This sort of step missed our check against measurements. Against 4 measured apparent activation energies, of silanes with silica's OH and of water with Al–CH₃, with zero-point terms added, r²SCAN+rVV10 was off by 0.27 eV on average (31% of their mean size), and too low in 2. On the same structures the error was 0.26 eV (30%) in HSE06-D3(BJ), 0.28 eV (33%) in rev-vdW-DF2, 0.48 eV (56%) in RPBE. Of 5 differences over 0.3 eV between those cases, r²SCAN+rVV10 had the right sign in 3, and was off by 0.45 eV (55%) on average. One reference was measured in supercritical CO₂, and one is our slope through two measured rates. No barrier of a metal precursor, or on a nitride, was checked. As a rough test of energies, one molecule's ligand exchanges in r²SCAN+rVV10 released this share of a whole cycle's measured heat, which includes the film's condensation: 72% for Al₂O₃. These checks, and any counts of repeated searches, are from calculations in our DFT code, another code. On our DFT code's structures for 81 cases, VASP's barriers and energies differed from that code's by a mean 0.016 eV in r²SCAN+rVV10 (1.4% of their mean size), by 0.009 eV or less in HSE06-D3(BJ) and RPBE (under 1%), and by 0.031 eV in rev-vdW-DF2 (3%). In the 38 quickest of 64 cases that were repeated whole, r²SCAN+rVV10's values differed by a median 0.013 eV (1%). But three of those searches ended with another path or site, and had values up to fourfold, or 1.5 eV, apart.", "In 97 random steps of this kind, searched with one potential, a second search with twice the tries found a path more than 0.1 eV lower, or one with no barrier, in 16, where barriers averaged 0.9 eV. Three slower ones hadn't ended, and neither search can find a mechanism that wasn't among its routes.", "In our DFT code, a finer k-mesh moved barriers and reaction energies by under 0.01 eV on average (under 1%), and by 0.17 eV at most.", "Energies are electronic ones, extrapolated to no smearing, with no zero-point, thermal or entropy terms and no spin–orbit coupling. They hold for this slab and coverage, and the slab's size wasn't varied for this case."], "doubts": ["Some of these results are doubtful; see the notes after them."], "reacting_bonds": {"site_and_mechanism": "at an OH bonded to two Hf, with that group's own hydrogen, from a start that also touches an O atom bonded to three Hf", "bonds_to_form": ["H118–I129", "Ti127–O115"], "bonds_to_break": ["O115–H118"], "pairs_that_the_search_drew_together": ["Ti127–O95"], "bonds_free_to_break_or_stay": ["Ti127–I129"]}, "outcome": "Two saddles were found on the path. The path's largest rise is from intermediate 1 to the products apart.", "values": [{"quantity": "barrier", "definition": "The energy of saddle 2 less that of intermediate 1. It's the path's largest rise from a minimum to a later saddle.", "eV": {"r²SCAN+rVV10": 1.02, "HSE06-D3(BJ)": 1.08, "rev-vdW-DF2": 0.91, "RPBE": 0.97}, "agreement": "The slab's 3 methods with dispersion span 0.17 eV, or 17% of r²SCAN+rVV10's value.", "zero_point_term_to_add_eV": {"r²SCAN+rVV10": -0.19}}, {"quantity": "saddle's energy from the gas", "definition": "The energy of saddle 1 less that of the reactants apart. It's negative where the saddle lies below the gas's level. In RPBE, another of the path's saddles or minima gives a larger value, which is the one given.", "eV": {"r²SCAN+rVV10": -1.36, "HSE06-D3(BJ)": -2.0, "rev-vdW-DF2": -1.05, "RPBE": 1.0}, "agreement": "The slab's 3 methods with dispersion agree on the sign, and span 0.95 eV, or 70% of r²SCAN+rVV10's value. RPBE, without dispersion, has the opposite sign to r²SCAN+rVV10.", "zero_point_term_to_add_eV": {"r²SCAN+rVV10": -0.02}}, {"quantity": "reverse barrier, out of an earlier well", "definition": "The energy of saddle 1 less that of intermediate 1. It's the largest such rise on the way back from the path's end. Intermediate 1 comes before the step's own change is complete, and from the path's end back to it the largest rise is only 0.61 eV in r²SCAN+rVV10.", "eV": {"r²SCAN+rVV10": 1.34, "HSE06-D3(BJ)": 1.44, "rev-vdW-DF2": 1.2, "RPBE": 0.95}, "agreement": "The slab's 3 methods with dispersion span 0.24 eV, or 18% of r²SCAN+rVV10's value.", "zero_point_term_to_add_eV": {"r²SCAN+rVV10": -0.04}}, {"quantity": "largest rise", "definition": "Each method's own largest rise from one state to a later one, between the reactants and the products, among the states that it calculated. In r²SCAN+rVV10 it's from intermediate 1 to the products apart.", "eV": {"r²SCAN+rVV10": 1.17, "HSE06-D3(BJ)": 1.36, "rev-vdW-DF2": 1.01, "RPBE": 1.0}, "agreement": "The slab's 3 methods with dispersion span 0.35 eV, or 30% of r²SCAN+rVV10's value.", "zero_point_term_to_add_eV": {"r²SCAN+rVV10": -0.18}}, {"quantity": "adsorption energy", "definition": "The energy of the path's start less that of the reactants apart. It's negative where the gas binds, before it reacts. Places near the reacting sites were searched, and DFT also began from the lowest pose of a separate search over the whole face.", "eV": {"r²SCAN+rVV10": -1.81, "HSE06-D3(BJ)": -2.43, "rev-vdW-DF2": -1.53, "RPBE": 0.06}, "agreement": "The slab's 3 methods with dispersion agree on the sign, and span 0.90 eV, or 50% of r²SCAN+rVV10's value. RPBE, without dispersion, has the opposite sign to r²SCAN+rVV10.", "zero_point_term_to_add_eV": {"r²SCAN+rVV10": -0.01}}, {"quantity": "reaction energy", "definition": "The energy of the products apart less that of the reactants apart. It's negative where the step releases energy. The surface after was relaxed from this path's end, and may not be in its lowest form.", "eV": {"r²SCAN+rVV10": -1.53, "HSE06-D3(BJ)": -2.07, "rev-vdW-DF2": -1.24, "RPBE": 0.27}, "agreement": "The slab's 3 methods with dispersion agree on the sign, and span 0.83 eV, or 54% of r²SCAN+rVV10's value. RPBE, without dispersion, has the opposite sign to r²SCAN+rVV10.", "zero_point_term_to_add_eV": {"r²SCAN+rVV10": -0.16}}, {"quantity": "reaction energy to the lowest product found", "definition": "The same equation's energy, to the lowest product of a separate search over sites and conformers, which a learned potential proposed and DFT relaxed. No path to that product was calculated. This case's series take this value. Its route or site, before it relaxed: at an OH bonded to one Hf, with the proton of a neighbour, an OH bonded to two Hf. In it O115 is bonded to H124, Hf108 and Hf92; O121 is bonded to Ti127 and Hf97; H124 is bonded to O115; Ti127 is bonded to O121, O109, I128, I131 and I130.", "eV": {"r²SCAN+rVV10": -1.59, "HSE06-D3(BJ)": -2.13, "rev-vdW-DF2": -1.32, "RPBE": -0.05}, "agreement": "The slab's 3 methods with dispersion agree on the sign, and span 0.81 eV, or 51% of r²SCAN+rVV10's value. RPBE, without dispersion, has the same sign as r²SCAN+rVV10."}, {"quantity": "reaction energy before anything leaves", "definition": "The energy of the path's end less that of the reactants apart.", "eV": {"r²SCAN+rVV10": -2.28, "HSE06-D3(BJ)": -2.98, "rev-vdW-DF2": -1.93, "RPBE": 0.28}, "agreement": "The slab's 3 methods with dispersion agree on the sign, and span 1.05 eV, or 46% of r²SCAN+rVV10's value. RPBE, without dispersion, has the opposite sign to r²SCAN+rVV10.", "zero_point_term_to_add_eV": {"r²SCAN+rVV10": -0.12}}, {"quantity": "desorption energy of what leaves", "definition": "The energy of the products apart less that of the path's end. It includes the surface's relaxation afterwards, and no barrier to it was searched for.", "eV": {"r²SCAN+rVV10": 0.76, "HSE06-D3(BJ)": 0.91, "rev-vdW-DF2": 0.69, "RPBE": -0.01}, "agreement": "The slab's 3 methods with dispersion agree on the sign, and span 0.22 eV, or 29% of r²SCAN+rVV10's value.", "zero_point_term_to_add_eV": {"r²SCAN+rVV10": -0.03}}], "rate_constants": {"about": "log₁₀ of rates in s⁻¹ over one saddle at one site, by harmonic transition-state theory. Each takes its method's energies, and r²SCAN+rVV10's quantum vibrations of the atoms that the zero-point terms cover, with those under 50 cm⁻¹ raised to that. The spread is that of the methods with dispersion. It isn't the whole error, since tunnelling, other paths, anharmonic motion and the other atoms' entropy are left out. None is given where a barrier is too low for the theory, or from a molecule that the method binds by under 3kT. They haven't been checked against measurements, and aren't rates of growth or etching.", "tables": [{"of": "From intermediate 1 over saddle 2. Another stretch of the step rises by more than this barrier, so the whole step can be slower.", "rates": [{"celsius": 100, "log10_per_second": {"r²SCAN+rVV10": 1.6, "HSE06-D3(BJ)": 0.8, "rev-vdW-DF2": 3.1, "RPBE": null}, "spread_in_decades": 2.3}, {"celsius": 200, "log10_per_second": {"r²SCAN+rVV10": 4.0, "HSE06-D3(BJ)": 3.4, "rev-vdW-DF2": 5.2, "RPBE": null}, "spread_in_decades": 1.8}, {"celsius": 300, "log10_per_second": {"r²SCAN+rVV10": 5.6, "HSE06-D3(BJ)": 5.1, "rev-vdW-DF2": 6.6, "RPBE": null}, "spread_in_decades": 1.5}, {"celsius": 400, "log10_per_second": {"r²SCAN+rVV10": 6.7, "HSE06-D3(BJ)": 6.3, "rev-vdW-DF2": 7.5, "RPBE": null}, "spread_in_decades": 1.2}]}, {"of": "Backwards from intermediate 1 over saddle 1.", "rates": [{"celsius": 100, "log10_per_second": {"r²SCAN+rVV10": -5.2, "HSE06-D3(BJ)": -6.5, "rev-vdW-DF2": -3.3, "RPBE": null}, "spread_in_decades": 3.2}, {"celsius": 200, "log10_per_second": {"r²SCAN+rVV10": -1.5, "HSE06-D3(BJ)": -2.5, "rev-vdW-DF2": 0.1, "RPBE": null}, "spread_in_decades": 2.6}, {"celsius": 300, "log10_per_second": {"r²SCAN+rVV10": 0.9, "HSE06-D3(BJ)": 0.1, "rev-vdW-DF2": 2.2, "RPBE": null}, "spread_in_decades": 2.1}, {"celsius": 400, "log10_per_second": {"r²SCAN+rVV10": 2.6, "HSE06-D3(BJ)": 1.9, "rev-vdW-DF2": 3.7, "RPBE": null}, "spread_in_decades": 1.8}]}]}, "notes": ["HSE06-D3(BJ)'s exact exchange is on VASP's coarser grid (PRECFOCK = Fast). "], "states": {"about": "All of these are r²SCAN+rVV10's, unless a key names another method. An atom's number is its place in the cell, and a bonded neighbour is any atom within about 1.3 times the sum of the covalent radii, which at a saddle can be a mere contact. Energies count from the surface before the step, with any arriving gas far away. An imaginary wavenumber is from DFT's curvature along a direction that the optimiser's model gave, so its size is roughly a lower limit. Stiff vibrations are the harmonic ones above 1300 cm⁻¹, of the atoms around the reacting bonds alone. A slab's gap and edges are those of the whole thin slab at its k-points, surface states and underside included, so they aren't the material's own. Where a molecule has no bound empty level, its LUMO is a state of its box. The dipole is the whole cell's, and is positive where its positive end is on top. Bader's charges are from VASP's smooth valence density, in basins that critic2 found, and in tests lay up to 0.23 e from those of our DFT code (about 6% of Si's, and 10% of H's). ", "in_order": [{"state": "the surface before the step", "is": "a minimum", "lengths_Å": {"O115–H118": 1.0}, "stiff_vibrations_per_cm": [3112], "bonded_neighbours_Å": {"O95": "Hf108 2.05, Hf97 2.07, Hf101 2.13", "O115": "H118 1.00, Hf108 2.12, Hf92 2.16", "H118": "O115 1.00"}, "bader_charges_e": {"O95": -1.3, "O115": -1.34, "H118": 0.68}, "gap_eV": {"r²SCAN+rVV10": 4.84, "HSE06-D3(BJ)": 5.93}, "band_edges_from_the_vacuum_eV": {"r²SCAN+rVV10": {"highest_filled": -7.02, "lowest_empty": -2.18}, "HSE06-D3(BJ)": {"highest_filled": -7.75, "lowest_empty": -1.82}}, "dipole_e_Å": 0.01}, {"state": "the arriving gas", "is": "a molecule of TiI₄", "lengths_Å": {"Ti127–I129": 2.54}, "bonded_neighbours_Å": {"Ti127": "I129 2.54, I128 2.54, I131 2.54, I130 2.54", "I129": "Ti127 2.54"}, "bader_charges_e": {"Ti127": 1.66, "I129": -0.41}, "homo_lumo_gap_eV": {"r²SCAN+rVV10": 2.64, "HSE06-D3(BJ)": 3.39}}, {"state": "the path's start", "is": "a minimum", "energy_eV": -1.81, "lengths_Å": {"H118–I129": 2.65, "Ti127–O115": 3.49, "O115–H118": 0.97, "Ti127–O95": 3.6, "Ti127–I129": 2.69}, "stiff_vibrations_per_cm": [3683], "bonded_neighbours_Å": {"O95": "Hf97 2.03, Hf108 2.09, Hf101 2.16", "O115": "H118 0.97, Hf92 2.08, Hf108 2.15", "H118": "O115 0.97", "Ti127": "O121 1.89, I130 2.57, I129 2.69, I131 2.74, I128 2.74", "I129": "Ti127 2.69"}, "bader_charges_e": {"O95": -1.3, "O115": -1.35, "H118": 0.65, "Ti127": 1.84, "I129": -0.49, "sum over the atoms from the gas": -0.04}, "gap_eV": {"r²SCAN+rVV10": 1.67, "HSE06-D3(BJ)": 2.49}, "dipole_e_Å": -0.3, "other_bonds_since_the_reactants": "Hf101–I131, Hf108–I128 and O121–Ti127 formed"}, {"state": "saddle 1", "is": "a saddle", "energy_eV": -1.36, "lengths_Å": {"H118–I129": 2.23, "Ti127–O115": 2.13, "O115–H118": 1.01, "Ti127–O95": 2.42, "Ti127–I129": 3.46}, "angles_deg": {"O115–H118–I129": 142, "Ti127–I129–H118": 45, "H118–O115–Ti127": 98, "I129–Ti127–O115": 62}, "stiff_vibrations_per_cm": [2913], "bonded_neighbours_Å": {"O95": "Hf97 2.12, Hf108 2.14, Hf101 2.31, Ti127 2.42", "O115": "H118 1.01, Ti127 2.13, Hf108 2.24, Hf92 2.24", "H118": "O115 1.01", "Ti127": "O121 1.90, O115 2.13, O95 2.42, I130 2.61, I128 2.77, I131 2.86", "I129": "none"}, "bader_charges_e": {"O95": -1.32, "O115": -1.35, "H118": 0.61, "Ti127": 1.95, "I129": -0.6}, "gap_eV": {"r²SCAN+rVV10": 0.89, "HSE06-D3(BJ)": 1.62}, "dipole_e_Å": -0.72, "other_bonds_since_the_reactants": "Hf101–I131, Hf108–I128 and O121–Ti127 formed"}, {"state": "intermediate 1", "is": "a minimum", "energy_eV": -2.7, "lengths_Å": {"H118–I129": 3.88, "Ti127–O115": 2.19, "O115–H118": 0.97, "Ti127–O95": 1.94, "Ti127–I129": 5.65}, "stiff_vibrations_per_cm": [3673], "bonded_neighbours_Å": {"O95": "Ti127 1.94, Hf97 2.21, Hf108 2.24, Hf101 2.41", "O115": "H118 0.97, Ti127 2.19, Hf92 2.27, Hf108 2.33", "H118": "O115 0.97", "Ti127": "O121 1.93, O95 1.94, O115 2.19, I130 2.63, I131 2.72, I128 2.84", "I129": "Hf106 2.93"}, "bader_charges_e": {"O95": -1.28, "O115": -1.34, "H118": 0.65, "Ti127": 1.99, "I129": -0.6}, "gap_eV": {"r²SCAN+rVV10": 1.19, "HSE06-D3(BJ)": 1.93}, "dipole_e_Å": -0.57, "other_bonds_since_the_reactants": "Hf101–I131, Hf106–I129, Hf108–I128 and O121–Ti127 formed"}, {"state": "saddle 2", "is": "a saddle", "energy_eV": -1.68, "lengths_Å": {"H118–I129": 1.8, "Ti127–O115": 1.87, "O115–H118": 1.47, "Ti127–O95": 2.04, "Ti127–I129": 4.42}, "angles_deg": {"O115–H118–I129": 170, "Ti127–I129–H118": 20, "H118–O115–Ti127": 113, "I129–Ti127–O115": 41}, "imaginary_wavenumber_per_cm": 626, "bonded_neighbours_Å": {"O95": "Ti127 2.04, Hf97 2.18, Hf108 2.19, Hf101 2.39", "O115": "Ti127 1.87, Hf92 2.22, Hf108 2.61", "H118": "I129 1.80", "Ti127": "O115 1.87, O121 1.94, O95 2.04, I130 2.62, I128 2.80, I131 2.98", "I129": "H118 1.80, Hf106 3.55"}, "bader_charges_e": {"O95": -1.31, "O115": -1.19, "H118": 0.25, "Ti127": 2.03, "I129": -0.28}, "gap_eV": {"r²SCAN+rVV10": 1.54, "HSE06-D3(BJ)": 2.39}, "dipole_e_Å": -0.57, "other_bonds_since_the_reactants": "Hf101–I131, Hf106–I129, Hf108–I128 and O121–Ti127 formed, and Hf108–O115 parted"}, {"state": "the path's end", "is": "a minimum", "energy_eV": -2.28, "lengths_Å": {"H118–I129": 1.67, "Ti127–O115": 1.8, "O115–H118": 3.64, "Ti127–O95": 2.06, "Ti127–I129": 5.55}, "stiff_vibrations_per_cm": [1824], "bonded_neighbours_Å": {"O95": "Ti127 2.06, Hf97 2.17, Hf108 2.22, Hf101 2.30", "O115": "Ti127 1.80, Hf92 2.17, Hf108 2.30", "H118": "I129 1.67", "Ti127": "O115 1.80, O121 1.94, O95 2.06, I130 2.70, I128 2.77, I131 3.01", "I129": "H118 1.67, Hf106 3.19"}, "bader_charges_e": {"O95": -1.31, "O115": -1.18, "H118": 0.03, "Ti127": 2.05, "I129": -0.02}, "gap_eV": {"r²SCAN+rVV10": 1.51, "HSE06-D3(BJ)": 2.35}, "dipole_e_Å": -0.45, "other_bonds_since_the_reactants": "Hf101–I131, Hf106–I129, Hf108–I128 and O121–Ti127 formed"}, {"state": "the surface after the step", "is": "a minimum", "lengths_Å": {"Ti127–O115": 1.81, "Ti127–O95": 2.12}, "bonded_neighbours_Å": {"O95": "Ti127 2.12, Hf97 2.15, Hf108 2.20, Hf101 2.28", "O115": "Ti127 1.81, Hf92 2.16, Hf108 2.28", "Ti127": "O115 1.81, O121 1.94, O95 2.12, I130 2.63, I128 2.79, I131 3.00"}, "bader_charges_e": {"O95": -1.32, "O115": -1.19, "Ti127": 2.03}, "gap_eV": {"r²SCAN+rVV10": 1.52, "HSE06-D3(BJ)": 2.36}, "band_edges_from_the_vacuum_eV": {"r²SCAN+rVV10": {"highest_filled": -6.33, "lowest_empty": -4.81}, "HSE06-D3(BJ)": {"highest_filled": -6.76, "lowest_empty": -4.4}}, "dipole_e_Å": -0.58, "other_bonds_since_the_reactants": "Hf101–I131, Hf108–I128 and O121–Ti127 formed"}, {"state": "the leaving gas", "is": "a molecule of HI", "lengths_Å": {"H118–I129": 1.61}, "stiff_vibrations_per_cm": [2341], "bonded_neighbours_Å": {"H118": "I129 1.61", "I129": "H118 1.61"}, "bader_charges_e": {"H118": -0.04, "I129": 0.04}, "homo_lumo_gap_eV": {"r²SCAN+rVV10": 5.61, "HSE06-D3(BJ)": 6.2}}]}, "structures": {"about": "Positions in Å of the reacting groups and the atoms that hold them, with the vacuum along +z. The slab is periodic in its plane, so two bonded atoms may be printed a cell apart. The minima and saddles are r²SCAN+rVV10's.", "the path's start": "Hf92 7.75 5.35 14.45; O95 6.30 8.77 14.97; Hf97 8.24 9.32 14.72; Hf101 5.13 10.59 14.89; Hf106 10.61 3.48 15.01; Hf108 4.98 7.15 15.13; O115 6.75 6.30 16.02; H118 6.90 6.03 16.94; O121 8.22 9.21 16.97; Ti127 7.15 8.76 18.47; I128 4.81 7.33 18.41; I129 8.62 6.54 18.89; I130 7.88 9.80 20.71; I131 5.61 10.97 17.95", "saddle 1": "Hf92 7.76 5.37 14.46; O95 6.35 8.70 15.33; Hf97 8.30 9.30 14.73; Hf101 5.14 10.63 14.97; Hf106 10.61 3.49 15.04; Hf108 4.90 7.14 15.08; O115 6.70 6.38 16.16; H118 6.69 5.61 16.81; O121 8.36 8.74 16.83; Ti127 6.80 7.96 17.58; I128 4.21 7.13 18.09; I129 7.77 4.79 18.57; I130 7.67 8.32 20.02; I131 5.71 10.59 17.92", "saddle 2": "Hf92 7.76 5.38 14.49; O95 6.38 8.64 15.37; Hf97 8.34 9.32 14.70; Hf101 5.14 10.64 14.97; Hf106 10.59 3.51 15.09; Hf108 4.85 7.10 15.07; O115 7.02 6.36 16.34; H118 7.62 5.31 17.17; O121 8.34 9.12 16.81; Ti127 6.83 7.99 17.25; I128 4.30 7.07 18.03; I129 8.54 3.97 17.95; I130 7.94 7.54 19.58; I131 5.62 10.62 17.95", "the path's end": "Hf92 7.74 5.39 14.51; O95 6.36 8.71 15.33; Hf97 8.34 9.34 14.70; Hf101 5.15 10.63 14.96; Hf106 10.60 3.50 15.11; Hf108 4.88 7.09 15.05; O115 6.78 6.43 16.16; H118 9.20 4.95 18.46; O121 8.33 9.05 16.81; Ti127 6.80 7.91 17.18; I128 4.32 7.09 18.10; I129 9.99 3.50 18.24; I130 8.21 7.05 19.30; I131 5.66 10.58 17.97"}, "notes_on_the_results": {"doubts": ["Off the path, the search met a minimum at -2.50 eV in r²SCAN+rVV10, in which bonds have already changed (H118–O121 formed, and O115–H118 parted). So there may be an easier way, and no value counts from it.", "The barrier counts from a well 0.89 eV below the whole adsorbed gas, in which a ligand has passed to the surface (Hf106–I129 formed). It isn't that of a direct exchange."]}, "run_times": ["search for the step's paths with the learned potential PET-MAD and D3(BJ) (131 atoms): 6,122 s on 16 vCPUs (AMD EPYC).", "first guesses at the step's saddles with the learned potential PET-MAD and D3(BJ) (131 atoms): 606 s on 16 vCPUs (AMD EPYC).", "searches for saddles and their ends with a learned potential, and not DFT, 3 runs (131 atoms): 22 to 248 s each on one shared H100.", "turning groups about their bonds, with no energies: 3 s on 4 vCPUs (AMD EPYC).", "relaxations with a learned potential, and not DFT, 2 runs (129 to 131 atoms): 36 to 47 s each on one shared H100.", "checks of the proposed structures with the learned potential PET-MAD and D3(BJ), 2 runs (131 atoms): 38 to 400 s each on 8 vCPUs (AMD EPYC, Intel Xeon).", "r²SCAN+rVV10 relaxation in VASP, with the learned potential PET-MAD choosing the steps (126 atoms): 1,140 s on 16 vCPUs (Intel Xeon).", "r²SCAN+rVV10 single point in VASP, after a rough start in RPBE, 16 runs (126 to 131 atoms): 501 to 3,267 s each on 32 vCPUs (AMD EPYC, Intel Xeon).", "r²SCAN+rVV10 relaxation of a molecule in VASP, with the learned potential PET-MAD choosing the steps, 2 runs (2 to 5 atoms): 64 to 262 s each on 8 vCPUs (AMD EPYC).", "r²SCAN+rVV10 single point of a molecule in VASP, after a rough start in RPBE, 2 runs (2 to 5 atoms): 105 to 774 s each on 8 vCPUs (AMD EPYC, Intel Xeon).", "r²SCAN+rVV10 search for saddles and their ends in VASP, with the learned potential PET-MAD choosing the steps (131 atoms): 26,066 s on 32 vCPUs (AMD EPYC).", "r²SCAN+rVV10 relaxation in VASP, with the learned potential PET-MAD choosing the steps, 10 runs (129 to 131 atoms): 611 to 1,660 s each on 32 vCPUs (AMD EPYC, Intel Xeon).", "search for the lowest product with the learned potential PET-MAD and D3(BJ) (131 atoms): 644 s on 16 vCPUs (AMD EPYC).", "relaxations with the learned potential PET-MAD and D3(BJ) (129 atoms): 55 s on 16 vCPUs (AMD EPYC).", "rev-vdW-DF2 single point in VASP, after a rough start in RPBE, 9 runs (126 to 131 atoms): 922 to 2,241 s each on 16 vCPUs (AMD EPYC, Intel Xeon).", "RPBE single point in VASP, after a rough start in RPBE, 9 runs (126 to 131 atoms): 786 to 1,222 s each on 16 vCPUs (AMD EPYC, Intel Xeon).", "HSE06-D3(BJ) single point in VASP, after a rough start in RPBE, 9 runs (126 to 131 atoms): 1,432 to 27,826 s each on 32 vCPUs (AMD EPYC, Intel Xeon).", "rev-vdW-DF2 single point of a molecule in VASP, after a rough start in RPBE, 2 runs (2 to 5 atoms): 24 to 556 s each on 8 vCPUs (AMD EPYC, Intel Xeon).", "RPBE single point of a molecule in VASP, after a rough start in RPBE, 2 runs (2 to 5 atoms): 13 to 346 s each on 8 vCPUs (AMD EPYC, Intel Xeon).", "HSE06-D3(BJ) single point of a molecule in VASP, after a rough start in RPBE, 2 runs (2 to 5 atoms): 28 to 986 s each on 8 vCPUs (AMD EPYC).", "r²SCAN+rVV10 force constants by finite differences in VASP, 8 runs (126 to 131 atoms): 6,835 to 19,672 s each on 32 vCPUs (AMD EPYC, Intel Xeon).", "r²SCAN+rVV10 force constants by finite differences in VASP, 2 runs (2 to 5 atoms): 221 to 1,336 s each on 8 vCPUs (AMD EPYC, Intel Xeon)."]}